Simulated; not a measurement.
{"formula": "IrAl", "space_group": "Pm-3m", "property": "relaxed structure and ground state", "method": {"name": "revPBE", "program": "dft", "in_general": "The crystal is relaxed with density functional theory in a plane-wave PAW code, using revPBE, a GGA functional, with spin. DFT starts from a learned potential's guess (PET-MAD or PET-OMat) where that lies near the starting structure, and from the starting structure too where the guess goes far. A few collinear magnetic orders are tried wherever a moment survives, and the relaxation keeps the starting symmetry unless such an order lowers it. All this is at 0 K, for perfectly ordered crystals, without zero-point energy, spin–orbit coupling, a Hubbard U or long-range dispersion forces."}, "structure": {"cell": {"a": 3.027}, "sites": [["Ir", "1a", 0, 0, 0], ["Al", "1b", 0.5, 0.5, 0.5]], "relaxed_in": "revPBE", "starting_structure": "a calculated one from the Open Quantum Materials Database", "before_relaxation": {"space_group": "Pm-3m", "cell": {"a": 2.998}, "sites": [["Ir", "1a", 0, 0, 0], ["Al", "1b", 0.5, 0.5, 0.5]]}}, "values": {"volume_Å3_per_atom": 13.87, "density_g_per_cm3": 13.12, "formation_energy_eV_per_atom": -0.922, "band_gap_eV": 0.0, "magnetic_order": "none"}, "notes_on_the_results": {"notes": ["Relaxed IrAl: space group Pm-3m, 2 atoms in the primitive cell, 13.87 Å³ per atom, 13.12 g/cm³", "Neighbours: Ir has 8 Al at 2.62 Å and 6 Ir at 3.03 Å. Al has 8 Ir at 2.62 Å and 6 Al at 3.03 Å.", "Formation energy: −0.922 eV per atom, from fcc Ir (space group Fm-3m) and fcc Al (space group Fm-3m).", "Magnetism: no moments. No lower state came from starting with parallel spins.", "Band gap (revPBE): none, so it is a metal. Its electrons could fill whole bands, but these overlap the next by at least 1.54 eV. The density of states at the Fermi level, averaged over about 0.1 eV, is 0.21 per eV per atom."]}, "run_times": {"this_calculation": ["The learned potential PET-MAD, first guess at the structure, which DFT may not use (2 atoms): 12 s on 4 vCPUs (AMD EPYC).", "revPBE single point, 4 runs (2 atoms): from 5 s (500 k-points, spin-polarised) to 12 s (2,048 k-points, spin-polarised, light settings) on 4 vCPUs (Intel Xeon), summing to 33 s.", "revPBE relaxation, 2 runs (2 atoms, 5 steps): 6 s (3,456 k-points) and 23 s (8,788 k-points) on 4 vCPUs (Intel Xeon).", "revPBE single point with band energies (2 atoms, 1,458 k-points, bands at 248 k-points): 12 s on 4 vCPUs (Intel Xeon).", "Together these used 5.7 vCPU-minutes."]}}